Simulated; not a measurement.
{"formula": "BaF2", "space_group": "P6_3/mmc", "property": "spin–orbit splittings at the band edges", "method": {"name": "r²SCAN with spin–orbit coupling", "program": "dft", "known_error": "In our tests on 11 semiconductors with no atom heavier than tellurium, r²SCAN's split-off energies were typically 5% under the measured ones (in Carrier and Wei, arXiv:cond-mat/0403409), while its gaps are usually too narrow, and its spin splittings have had only one test against measurement (Sakano et al., arXiv:1205.3005)."}, "notes": ["The bands, and so the gap, were made self-consistent with spin–orbit coupling, with no atom moved.", "The crystal has an inversion, which with time reversal keeps every level twofold, so no band's spins are split.", "The remaining notes are on the crystal's structure and ground state.", "A real form can lie above another if it is made at high pressure or temperature. DFT can also misrank two forms, as r²SCAN puts rutile above anatase, and hcp Co above bcc.", "The gap of a halide in r²SCAN is typically 25 to 35% too narrow, by our tests."], "caution": "Some of these results are doubtful; see the notes after them.", "values": {"r²SCAN_gap_without_the_coupling_eV": 6.65, "r²SCAN_gap_with_the_coupling_eV": 6.65, "valence_top_at": "Γ", "conduction_bottom_at": "K", "valence_spin_splitting_meV": 0, "valence_spin_splitting_coefficient_α_eV_Å": 0, "conduction_spin_splitting_meV": 0, "conduction_spin_splitting_coefficient_α_eV_Å": 0}, "measured": ["Measured on BaF2 (Fm-3m): band gap 10.5 eV.", "Measured on BaF2 (fluorite, Fm-3m): band gap 10.59 eV (low temperature)."], "structure": {"cell": {"a": 4.403, "c": 6.009}, "sites": [["Ba", "2c", "1/3", "2/3", 0.25], ["F", "2a", 0, 0, 0], ["F", "2d", "1/3", "2/3", 0.75]], "relaxed_in": "r²SCAN", "starting_structure": "a calculated one from the Materials Project"}, "ground_state": {"method": "r²SCAN", "program": "dft", "energy_above_hull_meV_per_atom": 95, "magnetic_order": "none"}, "notes_on_the_results": {"notes": ["Without the coupling, the valence edge at Γ has three levels within 309 meV. With it, the second pair of levels there lies 247 meV lower than the first, and the third 386 meV lower. The closest fit to one threefold level has a split-off energy of 171 meV. That doesn't count as a value, since levels so far apart may be unrelated, and fit by chance.", "Without the coupling, the conduction edge isn't a threefold level that lies clear of the other bands, so it gets no split-off energy.", "The remaining notes are on the crystal's structure and ground state.", "The crystal lies 95 meV per atom above another structure of this formula, a measured one (COD 9009004) in space group Fm-3m."]}, "run_times": {"this_property": ["r²SCAN+SOC single point with band energies (6 atoms, 100 k-points, with a search for the band edges over many further k-points): 7 s on 16 vCPUs (AMD EPYC)."]}}